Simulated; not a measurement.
{"formula": "Pb5Zr4TiO15", "space_group": "Cm", "property": "point defect", "of": {"defect": "F on O's site", "site": ["O", "4b", 0.1655, 0.2375, 0.3231]}, "method": {"name": "HSE06 supercell at one k-point, with the atoms held where r²SCAN left them after a search in PBEsol, and corrected for its size", "program": "VASP 6.6.1, with our DFT code for the band gap and the permittivities, and pydefect 0.10.1 for the correction", "known_error": "Twenty donors' levels were 0.13 eV from measured ones on average, but the eight deeper than 0.1 eV were 0.3 off and the worst 1.2."}, "notes": ["Only the nearest neighbours are listed, so longer bonds may be left out.", "In such a compound of Pb and Ti, HSE06's gap may be too wide as well as too narrow, and the levels' depths err with it.", "The remaining notes are on the crystal's structure and ground state.", "In a wide-gap oxide of Ti, V, Nb, Ta, Mo or W, the gap in r²SCAN is typically 0 to 15% below the measured edge of absorption, by our tests.", "With spin–orbit coupling a gap in r²SCAN is usually too narrow, so it needn't be nearer the real one than the gap without."], "caution": "Some of these results are doubtful; see the notes after them.", "values": {"host_band_gap_eV": 3.99, "stable_charges": null, "transition_levels": [{"charges": "+1/0", "above_valence_band_eV": null, "below_conduction_band_eV": null}]}, "structure": {"cell": {"a": 5.959, "b": 5.865, "c": 20.567, "beta": 90.74}, "sites": [["Pb", "2a", 0, 0, 0], ["Pb", "2a", 0.0004, 0, 0.204], ["Pb", "2a", -0.0019, 0, 0.7963], ["Pb", "2a", -0.0017, 0, 0.408], ["Pb", "2a", 0.9945, 0, 0.5936], ["Zr", "2a", 0.4425, 0, 0.704], ["Zr", "2a", 0.4457, 0, 0.315], ["Zr", "2a", 0.4443, 0, 0.9077], ["Zr", "2a", 0.4455, 0, 0.1115], ["Ti", "2a", 0.468, 0, 0.5099], ["O", "2a", 0.3956, 0, 0.6049], ["O", "2a", 0.4003, 0, 0.0126], ["O", "2a", 0.4, 0, 0.421], ["O", "2a", 0.3993, 0, 0.8088], ["O", "2a", 0.402, 0, 0.2165], ["O", "4b", 0.1554, 0.2525, 0.5147], ["O", "4b", 0.1613, 0.2368, 0.7122], ["O", "4b", 0.1637, 0.2364, 0.1196], ["O", "4b", 0.1655, 0.2375, 0.3231], ["O", "4b", 0.1624, 0.2363, 0.9157]], "relaxed_in": "r²SCAN", "starting_structure": "a calculated one from the Materials Project"}, "ground_state": {"method": "r²SCAN", "program": "our DFT code", "energy_above_hull_meV_per_atom": 34, "magnetic_order": "none"}, "notes_on_the_results": {"notes": ["Charges from +1 to −1 were calculated, in a supercell of 125 atoms whose images lie 9.3 Å apart. There, at one mean-value k-point, away from Γ, VASP relaxed twelve defect structures with PBEsol, and then, with r²SCAN, the best at each charge that the defect held. A relaxation stops, often at its first step in the second functional, once it is predicted to gain under 4 meV more in the first or 8 meV in the second, and that gain is counted. One that runs out of steps may have up to 50 meV left. The size correction (after Kumagai and Oba) uses a static permittivity of 22 to 62 by axis. Of three sites it is on the one that is lowest at a charge of +1, by 0.04 and 0.15 eV in PBEsol. Its other charges were started only there, and on another site its levels may differ. Of the ten sites that O has, only three were calculated.", "VASP then ran HSE06 on two of the defect's structures and on the perfect cell, with the atoms held. Those are the states that were stable in r²SCAN or might become so, and the hybrid hasn't tested any other charge. The valence-band top is the perfect cell's highest level, moved by r²SCAN's step from its k-point to the true top, and the gap of 4.0 eV is HSE06's by our DFT code. These values leave out spin–orbit coupling, which narrows the ground state's gap by 0.20 eV.", "The study in r²SCAN has these doubts. An electron traps itself beside it by 0.81 eV, and in the perfect crystal by 0.76 eV, so the defect hardly binds it, and the energy and levels at a charge of 0 aren't counted. The hybrid ran only on its structures, so a level beside a charge of 0 isn't settled here either.", "As the Fermi level rises through the gap, the defect's charge seems to go from +1 to 0. (+1/0) isn't settled, and came out 3.29 eV above the valence-band top and 0.70 eV below the conduction-band bottom. No negative state was found to be stable in the gap (but no starting structure put a second electron into the first one's distortion).", "Counting from the valence-band top, the study from r²SCAN's energies, in the same gap, has (+1/0) at 3.18 eV. That study's energy at a charge of 0 isn't plain r²SCAN's, whose self-interaction tends to spread a carrier. The trapped electron's energy is taken from its orbital, as calculated in the same structure without that carrier. Not all of that study's levels are settled.", "At a charge of +1, it has 2 Zr at 2.14 to 2.29 Å, where O had 2 Zr at 2.03 to 2.18 Å and 1 Pb at 2.45 Å (of which 1 Pb is now 2.87 Å away). At a charge of 0, with one unpaired electron and 89% of the atoms' spin on one Ti, it has 2 Zr at 2.14 to 2.28 Å, where O had 2 Zr at 2.03 to 2.18 Å and 1 Pb at 2.45 Å (of which 1 Pb is now 2.89 Å away).", "With self-interaction taken out, the study in r²SCAN traps an electron 0.82 eV from the conduction-band bottom, at a charge of 0. Methods can differ by half an eV or more on such a carrier, even on one structure.", "At a charge of −1 the extra electrons spread widely from each of the search's usual starting structures that settled in PBEsol, whose conduction band lies too low. So four distorted starting structures were relaxed again at a k-point where that band lies 0.17 eV higher. The lowest structure that kept those electrons localised gave no such state back at the usual k-point, with its atoms held. A DX centre isn't ruled out."]}, "run_times": {"this_property": ["Our DFT code, r²SCAN single point (25 atoms, 32 k-points): 38 s on 4 vCPUs (Intel Xeon Platinum 8259CL).", "Our DFT code, HSE06 single point with band energies (25 atoms, 25 k-points, bands at 4 k-points): 3.2 min on 16 vCPUs (AMD EPYC).", "Our DFT code, r²SCAN single point with band energies (25 atoms, 50 k-points, bands at 4 k-points): 32 s on 4 vCPUs (Intel Xeon 6975P-C).", "Our DFT code, r²SCAN DFPT Γ-point phonons, permittivity and Born charges with their ground state (25 atoms, 32 k-points, further k-points of its own for the field's response): 6.8 min on 4 vCPUs (Intel Xeon 6975P-C).", "pydefect, finite-size charge corrections, 18 runs: 3 to 7 s each on 4 vCPUs, summing to 67 s.", "Its runs, timed or not, include those on the perfect crystal, and the semilocal search for the defect's structures."]}}